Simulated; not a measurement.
{"material": "amorphous Al₀.₆Zn₀.₄O₁.₃ on 4H-SiC", "family": "amorphous insulators on GaN and silicon carbide", "design": {"channel": "4H-SiC", "host": "Al", "guest": "Zn", "share": 0.4, "nitrogen": 0}, "what": "one periodic stack of amorphous Al₀.₆Zn₀.₄O₁.₃ and 4H-SiC(0001), with two interfaces", "formula": "Al32Zn21C120H24O81Si120", "method": "Quenched from the melt with the learned potential PET-MAD, and partly relaxed in r²SCAN with the channel's inner planes held. The barriers use this stack's line-up, HSE06 edges for the channel, and dielectric-dependent PBE0 edges for the vibrating glass. The channel is two mirrored halves, whose backs are capped with hydrogen and face each other across a gap.", "check_against_measurements": {"summary": "Barriers for holes were compared with 18 photoemission values from three groups, mostly of simple oxides on GaN. A change of insulator within one group's values was 0.63 eV off, against 1.03 eV for predicting no change, but among the metal oxides alone it was hardly better than predicting no change. Barriers for electrons failed the same check (1.6 eV off, no better than no change), and oxynitrides, the interface's own dipole and the other properties are unchecked.", "properties": {"barrier for holes": {"bar": "missed, with an error in a change of 0.63 eV, where 0.5 was allowed and predicting no change gives 1.03", "least_change_taken_as_resolved": "0.65 eV"}}, "failed": {"barrier for electrons": "an error in a change of 1.63 eV, against a bar of 0.50 and 1.60 for predicting no change"}}, "known_limit": "Against 12 measured cases on GaN and SiC, ten of this method's conduction edges were within about 0.8 eV, as often high as low. MgO's was about 3 eV too low, and that of an oxide of Al and Ti 1.5 eV too high. So a change in the barrier for electrons between insulators was no better than predicting none.", "caveats": ["By our own rule, a cell is partly crystallised if its cations' strongest Bragg peak is over half a perfect crystal's. Glassy ones have 0.15 to 0.4 of it, and some lie between.", "The hybrid's gaps of these glasses can miss those of real films by about 2 eV either way. Silica's is 9.9 eV against a measured 8.9 (Afanas'ev and Stesmans, 2000), and MgO's barriers on GaN are 2.3 eV for holes and 0.1 for electrons, against a measured 1.2 and 2.8 (Supardan and colleagues, 2019)."], "against_photoemission": "This very pair wasn't compared. In the check's Al₂O₃ on 4H-SiC, the insulator's conduction edge over the channel's valence edge is 0.82 eV below one group's measured value, and the barrier for holes is 0.71 eV above one group's measured value. This design may miss by another amount.", "quench_ps": 14.1, "partly_crystallised": false, "strongest_bragg_peak_of_the_cations": 0.238, "barriers_ev": {"electrons": 0.019, "holes": 2.509}, "r2scan_gap_at_one_k_point_ev": 2.542, "largest_force_left_ev_angstrom": 0.108, "structure_from_learned_potential": {"lattice_angstrom": [[9.228, 5.328, 0.0], [-9.228, 5.328, 0.0], [0.0, 0.0, 45.74]], "sites_fractional": [["Si", 0.0052, 0.5078, 0.6001], ["Si", 0.1686, 0.8389, 0.5996], ["Si", 0.007, 0.0117, 0.6003], ["Si", 0.1717, 0.3417, 0.596], ["Si", 0.339, 0.6727, 0.5992], ["Si", 0.3376, 0.1726, 0.5988], ["Si", 0.5018, 0.5038, 0.5994], ["Si", 0.6668, 0.8396, 0.5985], ["Si", 0.4998, 0.0004, 0.6001], ["Si", 0.6711, 0.3404, 0.5993], ["Si", 0.8305, 0.6727, 0.6011], ["Si", 0.84, 0.174, 0.5999], ["C", 0.171, 0.6727, 0.586], ["C", 0.3352, 0.005, 0.5857], ["C", 0.1715, 0.1722, 0.5846], ["C", 0.3393, 0.5072, 0.5847], ["C", 0.5021, 0.838, 0.5845], ["C", 0.5034, 0.3384, 0.5855], ["C", 0.6662, 0.6709, 0.5857], ["C", 0.8373, 0.0058, 0.5863], ["C", 0.6698, 0.1711, 0.5871], ["C", 0.8367, 0.5075, 0.5866], ["C", 1.0, 0.8391, 0.5871], ["C", 0.0017, 0.3396, 0.5849], ["Si", 0.1674, 0.6677, 0.5444], ["Si", 0.3335, 0.0006, 0.5443], ["Si", 0.1673, 0.1667, 0.5437], ["Si", 0.335, 0.5018, 0.5437], ["Si", 0.5, 0.8339, 0.5438], ["Si", 0.5005, 0.3342, 0.544], ["Si", 0.6663, 0.667, 0.5443], ["Si", 0.8342, 0.001, 0.5444], ["Si", 0.6673, 0.1673, 0.5448], ["Si", 0.834, 0.5016, 0.5447], ["Si", 0.9995, 0.8342, 0.5449], ["Si", 0.9995, 0.3343, 0.5439], ["C", 0.1667, 0.5, 0.5304], ["C", 0.3333, 0.8333, 0.5304], ["C", 0.1667, 1.0, 0.5304], ["C", 0.3333, 0.3333, 0.5304], ["C", 0.5, 0.6667, 0.5304], ["C", 0.5, 0.1667, 0.5304], ["C", 0.6667, 0.5, 0.5304], ["C", 0.8333, 0.8333, 0.5304], ["C", 0.6667, 1.0, 0.5304], ["C", 0.8333, 0.3333, 0.5304], ["C", 0.0, 0.6667, 0.5304], ["C", 0.0, 0.1667, 0.5304], ["Si", 0.1667, 0.5, 0.489], ["Si", 0.3333, 0.8333, 0.489], ["Si", 0.1667, 1.0, 0.489], ["Si", 0.3333, 0.3333, 0.489], ["Si", 0.5, 0.6667, 0.489], ["Si", 0.5, 0.1667, 0.489], ["Si", 0.6667, 0.5, 0.489], ["Si", 0.8333, 0.8333, 0.489], ["Si", 0.6667, 1.0, 0.489], ["Si", 0.8333, 0.3333, 0.489], ["Si", 0.0, 0.6667, 0.489], ["Si", 0.0, 0.1667, 0.489], ["C", 0.1667, 0.6667, 0.4752], ["C", 0.3333, 0.0, 0.4752], ["C", 0.1667, 0.1667, 0.4752], ["C", 0.3333, 0.5, 0.4752], ["C", 0.5, 0.8333, 0.4752], ["C", 0.5, 0.3333, 0.4752], ["C", 0.6667, 0.6667, 0.4752], ["C", 0.8333, 0.0, 0.4752], ["C", 0.6667, 0.1667, 0.4752], ["C", 0.8333, 0.5, 0.4752], ["C", 0.0, 0.8333, 0.4752], ["C", 0.0, 0.3333, 0.4752], ["Si", 0.1667, 0.6667, 0.434], ["Si", 0.3333, 0.0, 0.434], ["Si", 0.1667, 0.1667, 0.434], ["Si", 0.3333, 0.5, 0.434], ["Si", 0.5, 0.8333, 0.434], ["Si", 0.5, 0.3333, 0.434], ["Si", 0.6667, 0.6667, 0.434], ["Si", 0.8333, 0.0, 0.434], ["Si", 0.6667, 0.1667, 0.434], ["Si", 0.8333, 0.5, 0.434], ["Si", 0.0, 0.8333, 0.434], ["Si", 0.0, 0.3333, 0.434], ["C", 1.0, 0.5, 0.4203], ["C", 0.1667, 0.8333, 0.4203], ["C", 0.0, 0.0, 0.4203], ["C", 0.1667, 0.3333, 0.4203], ["C", 0.3333, 0.6667, 0.4203], ["C", 0.3333, 0.1667, 0.4203], ["C", 0.5, 0.5, 0.4203], ["C", 0.6667, 0.8333, 0.4203], ["C", 0.5, 1.0, 0.4203], ["C", 0.6667, 0.3333, 0.4203], ["C", 0.8333, 0.6667, 0.4203], ["C", 0.8333, 0.1667, 0.4203], ["Si", 1.0, 0.5, 0.3789], ["Si", 0.1667, 0.8333, 0.3789], ["Si", 0.0, 0.0, 0.3789], ["Si", 0.1667, 0.3333, 0.3789], ["Si", 0.3333, 0.6667, 0.3789], ["Si", 0.3333, 0.1667, 0.3789], ["Si", 0.5, 0.5, 0.3789], ["Si", 0.6667, 0.8333, 0.3789], ["Si", 0.5, 1.0, 0.3789], ["Si", 0.6667, 0.3333, 0.3789], ["Si", 0.8333, 0.6667, 0.3789], ["Si", 0.8333, 0.1667, 0.3789], ["C", 0.1667, 0.6667, 0.3652], ["C", 0.3333, 0.0, 0.3652], ["C", 0.1667, 0.1667, 0.3652], ["C", 0.3333, 0.5, 0.3652], ["C", 0.5, 0.8333, 0.3652], ["C", 0.5, 0.3333, 0.3652], ["C", 0.6667, 0.6667, 0.3652], ["C", 0.8333, 0.0, 0.3652], ["C", 0.6667, 0.1667, 0.3652], ["C", 0.8333, 0.5, 0.3652], ["C", 0.0, 0.8333, 0.3652], ["C", 0.0, 0.3333, 0.3652], ["H", 0.1667, 0.6667, 0.3418], ["H", 0.3333, 0.0, 0.3418], ["H", 0.1667, 0.1667, 0.3418], ["H", 0.3333, 0.5, 0.3418], ["H", 0.5, 0.8333, 0.3418], ["H", 0.5, 0.3333, 0.3418], ["H", 0.6667, 0.6667, 0.3418], ["H", 0.8333, 0.0, 0.3418], ["H", 0.6667, 0.1667, 0.3418], ["H", 0.8333, 0.5, 0.3418], ["H", 0.0, 0.8333, 0.3418], ["H", 0.0, 0.3333, 0.3418], ["Si", 0.0011, 0.5017, 0.9997], ["Si", 0.1692, 0.8368, 0.9993], ["Si", 0.9958, 0.993, 0.9982], ["Si", 0.1672, 0.3325, 0.9988], ["Si", 0.3347, 0.6675, 0.0017], ["Si", 0.3327, 0.1628, 0.0007], ["Si", 0.4978, 0.4999, 0.0001], ["Si", 0.6666, 0.8315, 0.0021], ["Si", 0.5043, 0.9998, 0.001], ["Si", 0.6694, 0.3356, 0.9994], ["Si", 0.836, 0.6691, 0.9987], ["Si", 0.8327, 0.1636, 0.9985], ["C", 0.1677, 0.6688, 0.0134], ["C", 0.336, 0.9987, 0.014], ["C", 0.1644, 0.1633, 0.0125], ["C", 0.3323, 0.4988, 0.0143], ["C", 0.5011, 0.8334, 0.0151], ["C", 0.5, 0.3332, 0.0128], ["C", 0.667, 0.6644, 0.0134], ["C", 0.8336, 0.9994, 0.0135], ["C", 0.6693, 0.1688, 0.0135], ["C", 0.8338, 0.5014, 0.0131], ["C", 0.0017, 0.8323, 0.0135], ["C", 0.9993, 0.3319, 0.0122], ["Si", 0.1665, 0.6673, 0.055], ["Si", 0.3335, 0.9994, 0.0552], ["Si", 0.1658, 0.1658, 0.0544], ["Si", 0.333, 0.4994, 0.0553], ["Si", 0.5001, 0.8336, 0.0558], ["Si", 0.5001, 0.3335, 0.0548], ["Si", 0.6669, 0.666, 0.055], ["Si", 0.8339, 0.0004, 0.0549], ["Si", 0.6676, 0.1674, 0.0549], ["Si", 0.8334, 0.5004, 0.0547], ["Si", 0.0003, 0.8331, 0.0548], ["Si", 0.9995, 0.3327, 0.0543], ["C", 0.1667, 0.5, 0.0687], ["C", 0.3333, 0.8333, 0.0687], ["C", 0.1667, 1.0, 0.0687], ["C", 0.3333, 0.3333, 0.0687], ["C", 0.5, 0.6667, 0.0687], ["C", 0.5, 0.1667, 0.0687], ["C", 0.6667, 0.5, 0.0687], ["C", 0.8333, 0.8333, 0.0687], ["C", 0.6667, 1.0, 0.0687], ["C", 0.8333, 0.3333, 0.0687], ["C", 0.0, 0.6667, 0.0687], ["C", 0.0, 0.1667, 0.0687], ["Si", 0.1667, 0.5, 0.1101], ["Si", 0.3333, 0.8333, 0.1101], ["Si", 0.1667, 1.0, 0.1101], ["Si", 0.3333, 0.3333, 0.1101], ["Si", 0.5, 0.6667, 0.1101], ["Si", 0.5, 0.1667, 0.1101], ["Si", 0.6667, 0.5, 0.1101], ["Si", 0.8333, 0.8333, 0.1101], ["Si", 0.6667, 1.0, 0.1101], ["Si", 0.8333, 0.3333, 0.1101], ["Si", 0.0, 0.6667, 0.1101], ["Si", 0.0, 0.1667, 0.1101], ["C", 0.1667, 0.6667, 0.1239], ["C", 0.3333, 0.0, 0.1239], ["C", 0.1667, 0.1667, 0.1239], ["C", 0.3333, 0.5, 0.1239], ["C", 0.5, 0.8333, 0.1239], ["C", 0.5, 0.3333, 0.1239], ["C", 0.6667, 0.6667, 0.1239], ["C", 0.8333, 0.0, 0.1239], ["C", 0.6667, 0.1667, 0.1239], ["C", 0.8333, 0.5, 0.1239], ["C", 0.0, 0.8333, 0.1239], ["C", 0.0, 0.3333, 0.1239], ["Si", 0.1667, 0.6667, 0.1652], ["Si", 0.3333, 0.0, 0.1652], ["Si", 0.1667, 0.1667, 0.1652], ["Si", 0.3333, 0.5, 0.1652], ["Si", 0.5, 0.8333, 0.1652], ["Si", 0.5, 0.3333, 0.1652], ["Si", 0.6667, 0.6667, 0.1652], ["Si", 0.8333, 0.0, 0.1652], ["Si", 0.6667, 0.1667, 0.1652], ["Si", 0.8333, 0.5, 0.1652], ["Si", 0.0, 0.8333, 0.1652], ["Si", 0.0, 0.3333, 0.1652], ["C", 1.0, 0.5, 0.1788], ["C", 0.1667, 0.8333, 0.1788], ["C", 0.0, 0.0, 0.1788], ["C", 0.1667, 0.3333, 0.1788], ["C", 0.3333, 0.6667, 0.1788], ["C", 0.3333, 0.1667, 0.1788], ["C", 0.5, 0.5, 0.1788], ["C", 0.6667, 0.8333, 0.1788], ["C", 0.5, 1.0, 0.1788], ["C", 0.6667, 0.3333, 0.1788], ["C", 0.8333, 0.6667, 0.1788], ["C", 0.8333, 0.1667, 0.1788], ["Si", 1.0, 0.5, 0.2202], ["Si", 0.1667, 0.8333, 0.2202], ["Si", 0.0, 0.0, 0.2202], ["Si", 0.1667, 0.3333, 0.2202], ["Si", 0.3333, 0.6667, 0.2202], ["Si", 0.3333, 0.1667, 0.2202], ["Si", 0.5, 0.5, 0.2202], ["Si", 0.6667, 0.8333, 0.2202], ["Si", 0.5, 1.0, 0.2202], ["Si", 0.6667, 0.3333, 0.2202], ["Si", 0.8333, 0.6667, 0.2202], ["Si", 0.8333, 0.1667, 0.2202], ["C", 0.1667, 0.6667, 0.234], ["C", 0.3333, 0.0, 0.234], ["C", 0.1667, 0.1667, 0.234], ["C", 0.3333, 0.5, 0.234], ["C", 0.5, 0.8333, 0.234], ["C", 0.5, 0.3333, 0.234], ["C", 0.6667, 0.6667, 0.234], ["C", 0.8333, 0.0, 0.234], ["C", 0.6667, 0.1667, 0.234], ["C", 0.8333, 0.5, 0.234], ["C", 0.0, 0.8333, 0.234], ["C", 0.0, 0.3333, 0.234], ["H", 0.1667, 0.6667, 0.2574], ["H", 0.3333, 0.0, 0.2574], ["H", 0.1667, 0.1667, 0.2574], ["H", 0.3333, 0.5, 0.2574], ["H", 0.5, 0.8333, 0.2574], ["H", 0.5, 0.3333, 0.2574], ["H", 0.6667, 0.6667, 0.2574], ["H", 0.8333, 0.0, 0.2574], ["H", 0.6667, 0.1667, 0.2574], ["H", 0.8333, 0.5, 0.2574], ["H", 0.0, 0.8333, 0.2574], ["H", 0.0, 0.3333, 0.2574], ["Al", 0.7801, 0.0484, 0.7508], ["Zn", 0.8466, 0.4693, 0.6623], ["Al", 0.134, 0.1387, 0.896], ["O", 0.2061, 0.0587, 0.7644], ["O", 0.524, 0.315, 0.6897], ["O", 0.8176, 0.509, 0.7371], ["O", 0.5183, 0.6866, 0.6791], ["O", 0.5621, 0.7847, 0.8062], ["O", 0.8905, 0.3868, 0.7861], ["O", 0.6878, 0.5715, 0.7915], ["O", 0.8158, 0.1395, 0.9623], ["O", 0.5035, 0.4936, 0.637], ["O", 0.043, 0.2217, 0.8341], ["Al", 0.2667, 0.1089, 0.725], ["Al", 0.5614, 0.3839, 0.7957], ["Al", 0.9939, 0.5756, 0.888], ["Al", 0.9119, 0.1765, 0.8614], ["O", 0.9525, 0.9574, 0.798], ["O", 0.976, 0.6328, 0.6869], ["O", 0.1391, 0.7151, 0.7406], ["Zn", 0.1766, 0.6699, 0.9449], ["O", 0.1835, 0.342, 0.6831], ["Al", 0.8123, 0.6955, 0.8799], ["Zn", 0.6284, 0.6974, 0.7725], ["Al", 0.654, 0.9763, 0.945], ["O", 0.8391, 0.6749, 0.9628], ["O", 0.2937, 0.2467, 0.9177], ["O", 0.0518, 0.7577, 0.7913], ["Al", 0.2183, 0.6148, 0.8275], ["O", 0.0118, 0.2046, 0.8946], ["O", 0.8935, 0.408, 0.9077], ["O", 0.6664, 0.8617, 0.7435], ["O", 0.3814, 0.5444, 0.9177], ["O", 0.6639, 0.3502, 0.6356], ["Al", 0.4844, 0.8403, 0.6596], ["Al", 0.6823, 0.8839, 0.8899], ["Zn", 0.1795, 0.0055, 0.6561], ["Zn", 0.3277, 0.5124, 0.6629], ["O", 0.8122, 0.5317, 0.8668], ["O", 0.6601, 0.3356, 0.8191], ["O", 0.4066, 0.0634, 0.7246], ["Al", 0.722, 0.3505, 0.8561], ["O", 0.3437, 0.674, 0.9659], ["O", 0.7138, 0.0608, 0.9092], ["O", 0.8189, 0.1144, 0.7888], ["O", 0.6577, 0.8369, 0.6346], ["Al", 0.5187, 0.7074, 0.8422], ["O", 0.9554, 0.0928, 0.7384], ["O", 0.618, 0.992, 0.6829], ["O", 0.7854, 0.8115, 0.9082], ["O", 0.0103, 0.5175, 0.6356], ["Al", 0.7853, 0.1327, 0.6715], ["Zn", 0.5676, 0.1479, 0.6949], ["O", 0.1672, 0.8455, 0.6352], ["O", 0.3276, 0.7878, 0.6827], ["O", 0.3953, 0.8819, 0.7637], ["O", 0.2609, 0.271, 0.7327], ["O", 0.5387, 0.8189, 0.9209], ["O", 0.8129, 0.2537, 0.8451], ["O", 0.5294, 0.2815, 0.7623], ["O", 0.3907, 0.0449, 0.9157], ["O", 0.3501, 0.184, 0.6356], ["Zn", 0.8421, 0.3458, 0.7258], ["O", 0.8047, 0.673, 0.6367], ["O", 0.3377, 0.1497, 0.9651], ["O", 0.5629, 0.5847, 0.7354], ["O", 0.9554, 0.821, 0.8565], ["O", 0.0911, 0.9735, 0.915], ["Zn", 0.8509, 0.5479, 0.7803], ["Zn", 0.2605, 0.3318, 0.8372], ["Zn", 0.0339, 0.7372, 0.8337], ["Zn", 0.9031, 0.2497, 0.9242], ["O", 0.2392, 0.1799, 0.8634], ["O", 0.1786, 0.3508, 0.631], ["Al", 0.6222, 0.7374, 0.7132], ["Zn", 0.8418, 0.5035, 0.9402], ["Zn", 0.8379, 0.8729, 0.8339], ["O", 0.5227, 0.0039, 0.965], ["O", 0.1218, 0.2844, 0.7814], ["O", 0.0325, 0.0471, 0.6363], ["Al", 0.6881, 0.7183, 0.6569], ["O", 0.0059, 0.5151, 0.9643], ["O", 0.7953, 0.9894, 0.8594], ["O", 0.651, 0.8247, 0.9661], ["O", 0.866, 0.1815, 0.6359], ["O", 0.4934, 0.9796, 0.6348], ["O", 0.777, 0.7893, 0.6906], ["Al", 0.2094, 0.7465, 0.777], ["O", 0.6871, 0.1439, 0.7403], ["O", 0.1794, 0.8498, 0.9625], ["Al", 0.3216, 0.3902, 0.9394], ["Zn", 0.9438, 0.9473, 0.7083], ["O", 0.94, 0.1345, 0.6857], ["Al", 0.4807, 0.8921, 0.7986], ["Al", 0.2648, 0.2527, 0.7713], ["O", 0.3076, 0.8004, 0.8156], ["Al", 0.0557, 0.4056, 0.7718], ["O", 0.379, 0.3382, 0.8018], ["Al", 0.9708, 0.6725, 0.7234], ["Al", 0.923, 0.8272, 0.934], ["Al", 0.0353, 0.8997, 0.7722], ["Al", 0.0861, 0.2574, 0.7163], ["O", 0.5792, 0.2244, 0.8772], ["Zn", 0.5259, 0.1759, 0.9443], ["O", 0.3517, 0.6751, 0.6351], ["O", 0.1767, 0.3379, 0.9634], ["O", 0.6738, 0.3412, 0.963], ["Al", 0.9834, 0.1352, 0.8006], ["O", 0.3351, 0.5563, 0.842], ["O", 0.5069, 0.8343, 0.8673], ["Zn", 0.1454, 0.69, 0.6621], ["O", 0.5702, 0.0823, 0.796], ["Zn", 0.322, 0.8418, 0.7205], ["Zn", 0.3514, 0.6811, 0.8937], ["Zn", 0.4015, 0.2066, 0.8851], ["Al", 0.0589, 0.2161, 0.655], ["Al", 0.4915, 0.6737, 0.9454], ["O", 0.9237, 0.6784, 0.9106], ["O", 0.9492, 0.8129, 0.7399], ["Zn", 0.5961, 0.4289, 0.7271], ["Al", 0.5048, 0.3346, 0.6524], ["O", 0.1497, 0.0228, 0.6962], ["O", 0.0368, 0.3782, 0.734], ["Al", 0.5189, 0.1043, 0.7583], ["O", 0.7825, 0.2876, 0.6852], ["O", 0.0778, 0.5962, 0.8501], ["O", 0.6601, 0.697, 0.8589], ["O", 0.1779, 0.5698, 0.7891], ["O", 0.1736, 0.665, 0.9041], ["Zn", 0.532, 0.0287, 0.8879], ["Al", 0.2383, 0.0096, 0.9382], ["O", 0.484, 0.5085, 0.9636], ["O", 0.9798, 0.9664, 0.9634], ["Al", 0.7518, 0.231, 0.8064]]}, "structure_after_r2scan": {"lattice_angstrom": [[9.228, 5.328, 0.0], [-9.228, 5.328, 0.0], [0.0, 0.0, 45.74]], "sites_fractional": [["Si", 0.0026, 0.503, 0.5998], ["Si", 0.1666, 0.8348, 0.5993], ["Si", 0.0049, 0.0071, 0.5997], ["Si", 0.1701, 0.3376, 0.5965], ["Si", 0.3358, 0.6681, 0.5989], ["Si", 0.3351, 0.1684, 0.5985], ["Si", 0.5018, 0.5008, 0.5991], ["Si", 0.664, 0.8342, 0.5988], ["Si", 0.4978, 0.9961, 0.6002], ["Si", 0.6695, 0.3362, 0.5991], ["Si", 0.8298, 0.6696, 0.6008], ["Si", 0.8378, 0.1693, 0.5997], ["C", 0.1685, 0.6687, 0.5858], ["C", 0.3339, 0.0015, 0.5857], ["C", 0.1699, 0.1692, 0.5845], ["C", 0.3376, 0.503, 0.585], ["C", 0.5003, 0.8342, 0.5846], ["C", 0.5019, 0.3349, 0.5855], ["C", 0.6651, 0.6678, 0.5853], ["C", 0.8345, 0.0012, 0.5863], ["C", 0.6679, 0.1672, 0.5871], ["C", 0.835, 0.5038, 0.5864], ["C", 0.999, 0.8359, 0.5867], ["C", 0.0005, 0.3356, 0.585], ["Si", 0.1669, 0.667, 0.5444], ["Si", 0.3334, 0.0, 0.5444], ["Si", 0.1671, 0.1664, 0.5437], ["Si", 0.3348, 0.501, 0.5438], ["Si", 0.4998, 0.8333, 0.544], ["Si", 0.5002, 0.3337, 0.544], ["Si", 0.666, 0.6665, 0.5442], ["Si", 0.8335, 1.0, 0.5445], ["Si", 0.667, 0.1665, 0.5448], ["Si", 0.8338, 0.5009, 0.5447], ["Si", 0.9994, 0.8337, 0.5448], ["Si", 0.9994, 0.3336, 0.544], ["C", 0.1667, 0.5, 0.5304], ["C", 0.3333, 0.8333, 0.5304], ["C", 0.1667, 1.0, 0.5304], ["C", 0.3333, 0.3333, 0.5304], ["C", 0.5, 0.6667, 0.5304], ["C", 0.5, 0.1667, 0.5304], ["C", 0.6667, 0.5, 0.5304], ["C", 0.8333, 0.8333, 0.5304], ["C", 0.6667, 1.0, 0.5304], ["C", 0.8333, 0.3333, 0.5304], ["C", 0.0, 0.6667, 0.5304], ["C", 0.0, 0.1667, 0.5304], ["Si", 0.1667, 0.5, 0.489], ["Si", 0.3333, 0.8333, 0.489], ["Si", 0.1667, 1.0, 0.489], ["Si", 0.3333, 0.3333, 0.489], ["Si", 0.5, 0.6667, 0.489], ["Si", 0.5, 0.1667, 0.489], ["Si", 0.6667, 0.5, 0.489], ["Si", 0.8333, 0.8333, 0.489], ["Si", 0.6667, 1.0, 0.489], ["Si", 0.8333, 0.3333, 0.489], ["Si", 0.0, 0.6667, 0.489], ["Si", 0.0, 0.1667, 0.489], ["C", 0.1667, 0.6667, 0.4752], ["C", 0.3333, 0.0, 0.4752], ["C", 0.1667, 0.1667, 0.4752], ["C", 0.3333, 0.5, 0.4752], ["C", 0.5, 0.8333, 0.4752], ["C", 0.5, 0.3333, 0.4752], ["C", 0.6667, 0.6667, 0.4752], ["C", 0.8333, 0.0, 0.4752], ["C", 0.6667, 0.1667, 0.4752], ["C", 0.8333, 0.5, 0.4752], ["C", 0.0, 0.8333, 0.4752], ["C", 0.0, 0.3333, 0.4752], ["Si", 0.1667, 0.6667, 0.434], ["Si", 0.3333, 0.0, 0.434], ["Si", 0.1667, 0.1667, 0.434], ["Si", 0.3333, 0.5, 0.434], ["Si", 0.5, 0.8333, 0.434], ["Si", 0.5, 0.3333, 0.434], ["Si", 0.6667, 0.6667, 0.434], ["Si", 0.8333, 0.0, 0.434], ["Si", 0.6667, 0.1667, 0.434], ["Si", 0.8333, 0.5, 0.434], ["Si", 0.0, 0.8333, 0.434], ["Si", 0.0, 0.3333, 0.434], ["C", 1.0, 0.5, 0.4203], ["C", 0.1667, 0.8333, 0.4203], ["C", 0.0, 0.0, 0.4203], ["C", 0.1667, 0.3333, 0.4203], ["C", 0.3333, 0.6667, 0.4203], ["C", 0.3333, 0.1667, 0.4203], ["C", 0.5, 0.5, 0.4203], ["C", 0.6667, 0.8333, 0.4203], ["C", 0.5, 1.0, 0.4203], ["C", 0.6667, 0.3333, 0.4203], ["C", 0.8333, 0.6667, 0.4203], ["C", 0.8333, 0.1667, 0.4203], ["Si", 1.0, 0.5, 0.3789], ["Si", 0.1667, 0.8333, 0.3789], ["Si", 0.0, 0.0, 0.3789], ["Si", 0.1667, 0.3333, 0.3789], ["Si", 0.3333, 0.6667, 0.3789], ["Si", 0.3333, 0.1667, 0.3789], ["Si", 0.5, 0.5, 0.3789], ["Si", 0.6667, 0.8333, 0.3789], ["Si", 0.5, 1.0, 0.3789], ["Si", 0.6667, 0.3333, 0.3789], ["Si", 0.8333, 0.6667, 0.3789], ["Si", 0.8333, 0.1667, 0.3789], ["C", 0.1667, 0.6667, 0.3652], ["C", 0.3333, 0.0, 0.3652], ["C", 0.1667, 0.1667, 0.3652], ["C", 0.3333, 0.5, 0.3652], ["C", 0.5, 0.8333, 0.3652], ["C", 0.5, 0.3333, 0.3652], ["C", 0.6667, 0.6667, 0.3652], ["C", 0.8333, 0.0, 0.3652], ["C", 0.6667, 0.1667, 0.3652], ["C", 0.8333, 0.5, 0.3652], ["C", 0.0, 0.8333, 0.3652], ["C", 0.0, 0.3333, 0.3652], ["H", 0.1667, 0.6667, 0.3418], ["H", 0.3333, 0.0, 0.3418], ["H", 0.1667, 0.1667, 0.3418], ["H", 0.3333, 0.5, 0.3418], ["H", 0.5, 0.8333, 0.3418], ["H", 0.5, 0.3333, 0.3418], ["H", 0.6667, 0.6667, 0.3418], ["H", 0.8333, 0.0, 0.3418], ["H", 0.6667, 0.1667, 0.3418], ["H", 0.8333, 0.5, 0.3418], ["H", 0.0, 0.8333, 0.3418], ["H", 0.0, 0.3333, 0.3418], ["Si", 0.9993, 0.4999, 0.9998], ["Si", 0.1669, 0.8343, 0.9997], ["Si", 0.9923, 0.99, 0.9979], ["Si", 0.1646, 0.3308, 0.9989], ["Si", 0.3326, 0.6656, 0.0019], ["Si", 0.329, 0.1612, 0.001], ["Si", 0.4955, 0.498, 0.0001], ["Si", 0.6644, 0.8294, 0.0021], ["Si", 0.5024, 0.9986, 0.0012], ["Si", 0.6679, 0.3346, 0.9997], ["Si", 0.8337, 0.667, 0.9987], ["Si", 0.8307, 0.1617, 0.9987], ["C", 0.166, 0.667, 0.0136], ["C", 0.3342, 0.9978, 0.014], ["C", 0.1613, 0.1616, 0.0125], ["C", 0.3303, 0.4971, 0.0143], ["C", 0.4993, 0.8319, 0.0151], ["C", 0.4978, 0.3314, 0.0127], ["C", 0.6651, 0.6627, 0.0134], ["C", 0.8315, 0.9974, 0.0135], ["C", 0.6677, 0.1676, 0.0135], ["C", 0.8325, 0.5001, 0.0132], ["C", 0.9997, 0.8307, 0.0136], ["C", 0.9974, 0.3303, 0.0122], ["Si", 0.1663, 0.667, 0.055], ["Si", 0.3332, 0.9992, 0.0552], ["Si", 0.165, 0.1653, 0.0544], ["Si", 0.3326, 0.4991, 0.0552], ["Si", 0.4998, 0.8333, 0.0557], ["Si", 0.4996, 0.3332, 0.0547], ["Si", 0.6665, 0.6657, 0.0549], ["Si", 0.8335, 0.9999, 0.0548], ["Si", 0.6674, 0.1672, 0.0549], ["Si", 0.8331, 0.5001, 0.0547], ["Si", 1.0, 0.8328, 0.0547], ["Si", 0.9992, 0.3323, 0.0543], ["C", 0.1667, 0.5, 0.0687], ["C", 0.3333, 0.8333, 0.0687], ["C", 0.1667, 1.0, 0.0687], ["C", 0.3333, 0.3333, 0.0687], ["C", 0.5, 0.6667, 0.0687], ["C", 0.5, 0.1667, 0.0687], ["C", 0.6667, 0.5, 0.0687], ["C", 0.8333, 0.8333, 0.0687], ["C", 0.6667, 1.0, 0.0687], ["C", 0.8333, 0.3333, 0.0687], ["C", 0.0, 0.6667, 0.0687], ["C", 0.0, 0.1667, 0.0687], ["Si", 0.1667, 0.5, 0.1101], ["Si", 0.3333, 0.8333, 0.1101], ["Si", 0.1667, 1.0, 0.1101], ["Si", 0.3333, 0.3333, 0.1101], ["Si", 0.5, 0.6667, 0.1101], ["Si", 0.5, 0.1667, 0.1101], ["Si", 0.6667, 0.5, 0.1101], ["Si", 0.8333, 0.8333, 0.1101], ["Si", 0.6667, 1.0, 0.1101], ["Si", 0.8333, 0.3333, 0.1101], ["Si", 0.0, 0.6667, 0.1101], ["Si", 0.0, 0.1667, 0.1101], ["C", 0.1667, 0.6667, 0.1239], ["C", 0.3333, 0.0, 0.1239], ["C", 0.1667, 0.1667, 0.1239], ["C", 0.3333, 0.5, 0.1239], ["C", 0.5, 0.8333, 0.1239], ["C", 0.5, 0.3333, 0.1239], ["C", 0.6667, 0.6667, 0.1239], ["C", 0.8333, 0.0, 0.1239], ["C", 0.6667, 0.1667, 0.1239], ["C", 0.8333, 0.5, 0.1239], ["C", 0.0, 0.8333, 0.1239], ["C", 0.0, 0.3333, 0.1239], ["Si", 0.1667, 0.6667, 0.1652], ["Si", 0.3333, 0.0, 0.1652], ["Si", 0.1667, 0.1667, 0.1652], ["Si", 0.3333, 0.5, 0.1652], ["Si", 0.5, 0.8333, 0.1652], ["Si", 0.5, 0.3333, 0.1652], ["Si", 0.6667, 0.6667, 0.1652], ["Si", 0.8333, 0.0, 0.1652], ["Si", 0.6667, 0.1667, 0.1652], ["Si", 0.8333, 0.5, 0.1652], ["Si", 0.0, 0.8333, 0.1652], ["Si", 0.0, 0.3333, 0.1652], ["C", 1.0, 0.5, 0.1788], ["C", 0.1667, 0.8333, 0.1788], ["C", 0.0, 0.0, 0.1788], ["C", 0.1667, 0.3333, 0.1788], ["C", 0.3333, 0.6667, 0.1788], ["C", 0.3333, 0.1667, 0.1788], ["C", 0.5, 0.5, 0.1788], ["C", 0.6667, 0.8333, 0.1788], ["C", 0.5, 1.0, 0.1788], ["C", 0.6667, 0.3333, 0.1788], ["C", 0.8333, 0.6667, 0.1788], ["C", 0.8333, 0.1667, 0.1788], ["Si", 1.0, 0.5, 0.2202], ["Si", 0.1667, 0.8333, 0.2202], ["Si", 0.0, 0.0, 0.2202], ["Si", 0.1667, 0.3333, 0.2202], ["Si", 0.3333, 0.6667, 0.2202], ["Si", 0.3333, 0.1667, 0.2202], ["Si", 0.5, 0.5, 0.2202], ["Si", 0.6667, 0.8333, 0.2202], ["Si", 0.5, 1.0, 0.2202], ["Si", 0.6667, 0.3333, 0.2202], ["Si", 0.8333, 0.6667, 0.2202], ["Si", 0.8333, 0.1667, 0.2202], ["C", 0.1667, 0.6667, 0.234], ["C", 0.3333, 0.0, 0.234], ["C", 0.1667, 0.1667, 0.234], ["C", 0.3333, 0.5, 0.234], ["C", 0.5, 0.8333, 0.234], ["C", 0.5, 0.3333, 0.234], ["C", 0.6667, 0.6667, 0.234], ["C", 0.8333, 0.0, 0.234], ["C", 0.6667, 0.1667, 0.234], ["C", 0.8333, 0.5, 0.234], ["C", 0.0, 0.8333, 0.234], ["C", 0.0, 0.3333, 0.234], ["H", 0.1667, 0.6667, 0.2574], ["H", 0.3333, 0.0, 0.2574], ["H", 0.1667, 0.1667, 0.2574], ["H", 0.3333, 0.5, 0.2574], ["H", 0.5, 0.8333, 0.2574], ["H", 0.5, 0.3333, 0.2574], ["H", 0.6667, 0.6667, 0.2574], ["H", 0.8333, 0.0, 0.2574], ["H", 0.6667, 0.1667, 0.2574], ["H", 0.8333, 0.5, 0.2574], ["H", 0.0, 0.8333, 0.2574], ["H", 0.0, 0.3333, 0.2574], ["Al", 0.7602, 0.0162, 0.7505], ["Zn", 0.8392, 0.4446, 0.6622], ["Al", 0.1251, 0.1251, 0.8957], ["O", 0.1863, 0.0249, 0.764], ["O", 0.5143, 0.2948, 0.689], ["O", 0.8009, 0.4788, 0.7368], ["O", 0.4972, 0.6662, 0.6789], ["O", 0.5467, 0.7525, 0.8052], ["O", 0.8715, 0.3551, 0.7863], ["O", 0.6664, 0.5381, 0.7898], ["O", 0.813, 0.1359, 0.9624], ["O", 0.5104, 0.493, 0.6372], ["O", 0.0236, 0.1933, 0.8337], ["Al", 0.2442, 0.0735, 0.7248], ["Al", 0.5411, 0.3516, 0.7946], ["Al", 0.9922, 0.5601, 0.8881], ["Al", 0.8952, 0.151, 0.8615], ["O", 0.9356, 0.9271, 0.798], ["O", 0.9613, 0.6097, 0.6867], ["O", 0.1206, 0.682, 0.7407], ["Zn", 0.1744, 0.666, 0.9451], ["O", 0.1649, 0.3258, 0.6837], ["Al", 0.8085, 0.6771, 0.8787], ["Zn", 0.608, 0.665, 0.7714], ["Al", 0.6513, 0.9734, 0.9456], ["O", 0.8354, 0.6702, 0.9628], ["O", 0.2833, 0.2432, 0.9169], ["O", 0.0337, 0.7245, 0.7916], ["Al", 0.211, 0.5843, 0.8268], ["O", 0.0008, 0.1874, 0.8941], ["O", 0.8961, 0.3972, 0.9087], ["O", 0.6458, 0.8298, 0.743], ["O", 0.3778, 0.5409, 0.9178], ["O", 0.6603, 0.3422, 0.6354], ["Al", 0.4723, 0.8248, 0.6592], ["Al", 0.667, 0.8693, 0.8903], ["Zn", 0.1726, 0.9977, 0.6556], ["Zn", 0.3071, 0.5001, 0.6638], ["O", 0.8228, 0.5198, 0.8648], ["O", 0.6421, 0.3076, 0.8187], ["O", 0.3889, 0.0358, 0.7238], ["Al", 0.7174, 0.3393, 0.8545], ["O", 0.341, 0.6714, 0.966], ["O", 0.7133, 0.055, 0.9089], ["O", 0.7984, 0.0817, 0.7886], ["O", 0.6485, 0.8228, 0.6349], ["Al", 0.5131, 0.6674, 0.8407], ["O", 0.933, 0.0601, 0.7373], ["O", 0.606, 0.9708, 0.6829], ["O", 0.7691, 0.7902, 0.9068], ["O", 0.0056, 0.5067, 0.6355], ["Al", 0.773, 0.1099, 0.6709], ["Zn", 0.5483, 0.1213, 0.6934], ["O", 0.1631, 0.8385, 0.6349], ["O", 0.3137, 0.7746, 0.6819], ["O", 0.3772, 0.8503, 0.763], ["O", 0.238, 0.2357, 0.7321], ["O", 0.5312, 0.8194, 0.9214], ["O", 0.791, 0.224, 0.8455], ["O", 0.5141, 0.2513, 0.7615], ["O", 0.3852, 0.0472, 0.9165], ["O", 0.3462, 0.1788, 0.6353], ["Zn", 0.8218, 0.3133, 0.726], ["O", 0.8033, 0.6693, 0.6359], ["O", 0.3284, 0.1469, 0.9651], ["O", 0.538, 0.5517, 0.7344], ["O", 0.9565, 0.8063, 0.8567], ["O", 0.0826, 0.9616, 0.9151], ["Zn", 0.8323, 0.5172, 0.7799], ["Zn", 0.242, 0.3027, 0.8356], ["Zn", 0.0256, 0.7086, 0.8347], ["Zn", 0.9122, 0.2451, 0.9256], ["O", 0.2286, 0.1605, 0.8632], ["O", 0.1755, 0.3426, 0.6316], ["Al", 0.5998, 0.7059, 0.7126], ["Zn", 0.8391, 0.4956, 0.9402], ["Zn", 0.8268, 0.8439, 0.8341], ["O", 0.5206, 0.0037, 0.965], ["O", 0.0998, 0.2495, 0.7809], ["O", 0.0289, 0.0404, 0.6356], ["Al", 0.6685, 0.6911, 0.6555], ["O", 0.004, 0.5123, 0.9644], ["O", 0.7819, 0.9634, 0.8594], ["O", 0.648, 0.8217, 0.966], ["O", 0.8616, 0.1733, 0.636], ["O", 0.4899, 0.9729, 0.6351], ["O", 0.7536, 0.7527, 0.6902], ["Al", 0.1913, 0.7137, 0.7771], ["O", 0.669, 0.1126, 0.7402], ["O", 0.1772, 0.8457, 0.9629], ["Al", 0.3167, 0.3866, 0.9394], ["Zn", 0.9213, 0.9127, 0.7076], ["O", 0.9276, 0.1104, 0.6848], ["Al", 0.4661, 0.8608, 0.7978], ["Al", 0.2416, 0.2175, 0.7705], ["O", 0.294, 0.7688, 0.8148], ["Al", 0.0357, 0.3732, 0.7719], ["O", 0.3579, 0.3018, 0.8006], ["Al", 0.9537, 0.6424, 0.7233], ["Al", 0.9114, 0.8145, 0.9335], ["Al", 0.0165, 0.8659, 0.7725], ["Al", 0.0654, 0.2268, 0.7159], ["O", 0.5809, 0.2432, 0.8798], ["Zn", 0.5146, 0.1754, 0.9467], ["O", 0.3449, 0.6666, 0.6346], ["O", 0.1714, 0.335, 0.9633], ["O", 0.6712, 0.3394, 0.9632], ["Al", 0.9622, 0.1027, 0.8006], ["O", 0.3266, 0.5209, 0.8393], ["O", 0.5019, 0.7844, 0.867], ["Zn", 0.1311, 0.6798, 0.6615], ["O", 0.5506, 0.0514, 0.7956], ["Zn", 0.3044, 0.81, 0.7206], ["Zn", 0.3432, 0.6731, 0.8932], ["Zn", 0.396, 0.2104, 0.885], ["Al", 0.0479, 0.2043, 0.6545], ["Al", 0.4867, 0.6713, 0.9453], ["O", 0.9131, 0.6625, 0.9104], ["O", 0.931, 0.7812, 0.74], ["Zn", 0.5788, 0.4001, 0.727], ["Al", 0.5016, 0.326, 0.652], ["O", 0.1284, 0.99, 0.6958], ["O", 0.0161, 0.346, 0.7342], ["Al", 0.501, 0.0743, 0.7575], ["O", 0.7673, 0.2623, 0.685], ["O", 0.0786, 0.5716, 0.8509], ["O", 0.6613, 0.6558, 0.8536], ["O", 0.1604, 0.5366, 0.7888], ["O", 0.1698, 0.662, 0.9044], ["Zn", 0.5503, 0.0641, 0.8948], ["Al", 0.229, 0.0017, 0.9389], ["O", 0.4795, 0.5047, 0.9636], ["O", 0.9728, 0.9594, 0.963], ["Al", 0.7312, 0.1989, 0.8061]]}, "definitions": "The barrier for holes is the channel's valence edge less the insulator's, and that for electrons is the insulator's conduction edge less the channel's. By our own rule, the glass's valence edge passes over one filled level for every 20 anions, which in oxides usually puts it 0.2 to 0.7 eV under the highest, and with nitrogen can put it further. Its conduction edge passes over up to as many empty levels that are spread over fewer than ten atoms.", "run_times": ["r²SCAN and HSE06 on the channel's crystal (8 atoms): 8 s on 16 vCPUs (Intel Xeon).", "melt, quench and vibrations of the glass with PET-MAD, 6 runs (131 atoms): 1,614 to 3,721 s each on 4 vCPUs (AMD EPYC, Intel Xeon).", "r²SCAN relaxation of the glass in the DFT code, 6 runs (131 atoms): 210 to 598 s each on 16 vCPUs (AMD EPYC, Intel Xeon).", "levels of the glass in the DFT code, once with HSE06 and twice with dielectric-dependent PBE0, 6 runs (131 atoms): 362 to 764 s each on 16 vCPUs (AMD EPYC, Intel Xeon).", "melt and quench of the insulator on the channel with PET-MAD, 10 runs (302 atoms): 1,269 to 4,414 s each on 16 vCPUs (AMD EPYC).", "r²SCAN relaxation of the stack in the DFT code, 10 runs (398 atoms): 217 to 685 s each on 16 vCPUs (Intel Xeon)."]}